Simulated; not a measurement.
{"formula": "Si", "space_group": "Fd-3m", "property": "a dopant's or impurity's charge states, levels and formation energy", "of": {"defect": "interstitial Ar"}, "series": ["Guests between the atoms in Si (Fd-3m)", "Ar between the atoms in different crystals"], "results": {"r²SCAN": {"method": {"name": "r²SCAN supercell at one k-point, searched from several starting structures in PBEsol, with more supplied afterwards, corrected for its size, and set against HSE06's band edges, with the energies of the states that are stable or nearly so from a larger supercell of 128 atoms at four k-points", "program": "VASP 6.6.1 for the supercells and the alignment of the band edges, and our DFT code for the host's permittivities, gap in HSE06 and competing phases, with our own scripts for the search, the relaxations and the size correction", "known_error": "As it's run here, against 10 measured levels of interstitials (all in Si or Ge), this method was 0.08 eV off on average, or 7% of the gap (18% at worst), where guessing mid-gap is 27% off. Any that it didn't find in the gap (2) count as at its edge. That passed our mark. The tests of the method as it's run here weren't blind: the calculation, and our rules for which values count, were refined after results on those cases had been seen, though nothing was fitted to them. Formation energies were checked only for 8 interstitial 3d metals in Si, and were 0.43 eV (16%) from measured ones on average, and mostly too low.", "formation_energies": "They are VASP's, all lowered by 0.05 eV, which is our DFT code's difference from it on single points at a charge of 0, each with its own elements. That is because VASP's PAW files here are lighter."}, "values": {"host_band_gap_in_HSE06_eV": 1.14, "stable_charges": [2, 1, 0], "transition_levels": [{"charges": "+2/+1", "below_conduction_band_eV": 0.92}, {"charges": "+1/0", "above_valence_band_eV": 0.38, "below_conduction_band_eV": 0.77}], "formation_energy_with_fermi_level_at_valence_band_top_eV": {"+2": 6.0, "+1": 6.22, "0": 6.6}, "formation_energy_with_fermi_level_in_mid_gap_eV": 6.6, "growth_for_these_energies": {"favours_the_defect": "most", "chemical_potentials_from_elements_at_0_K_eV": {"Ar": 0.0}, "in_equilibrium_with": ["elemental Ar"]}, "unpaired_electrons": {"+2": 0, "+1": 1, "0": 0}, "capture_of_a_carrier": {"charge_before": 1, "captures": "electron", "zero_phonon_line_eV": 0.77, "relaxation_energy_eV": 0.37, "mean_phonon_energy_meV": null, "huang_rhys_factor": null, "classical_barrier_to_nonradiative_capture_eV": null, "emission_peak_if_radiative_eV": 0.39, "emission_width_at_300_K_eV": null}}, "bader_charges": {"method": "Bader's partition of r²SCAN's density in our DFT code, on VASP's structures and spins, in units of e. They are usually much smaller than formal charges.", "doubt": "For this defect, or for many in silicon, our DFT code warned of the partition, or left some electrons in basins without a nucleus. So all these charges may be far off.", "by_the_cell's_charge": {"+2": {"guest": -0.11, "nearest_neighbours": [{"element": "Si", "count": 6, "mean_charge": -0.01, "in_the_perfect_crystal": 0.0}]}, "+1": {"guest": -0.11, "nearest_neighbours": [{"element": "Si", "count": 5, "mean_charge": -0.08, "in_the_perfect_crystal": 0.0}]}, "0": {"nearest_neighbours": [{"element": "Si", "count": 10, "mean_charge": 0.01, "in_the_perfect_crystal": 0.0}]}}}, "second_code": {"method": "Our DFT code repeated the stable states in r²SCAN as single points on VASP's structures and spins, with its own PAW files and its own energies of the elements. It then searched each for a lower electronic state, with the spin free and the atoms held. The structures, the band edges, any change in a larger supercell and any hydrogen-like estimate are taken from the first calculation, so those aren't checked.", "levels_above_valence_band": {"(+2/+1)": {"difference_as_percent_of_the_gap": 0.3}, "(+1/0)": {"VASP_eV": 0.38, "dft_eV": 0.37, "difference_as_percent_of_the_gap": -0.4}}, "formation_energy_from_the_elements_in_mid_gap": {"VASP_eV": 6.64, "dft_eV": 6.6, "difference_as_percent": -0.7}, "search_by_charge": {"+2": "It found no state more than 0.05 eV lower.", "+1": "It found no state more than 0.05 eV lower.", "0": "It found no state more than 0.05 eV lower."}}, "g0w0": {"method": "Our DFT code ran G₀W₀ from r²SCAN, without spin–orbit coupling, on the host's own cell, with a k-mesh of 5×5×5, and on the defect's closed shells, with the supercell's 54 sites and one k-point. A closed shell's quasiparticle gives the level with the atoms held, and our own code corrects that for the cell's size, taking its charge as a point. VASP's energy of the relaxation that follows is added where an electron leaves, and subtracted where one arrives. A level that takes several electrons at once is the mean of its steps. These levels weren't converged in the cell's size or checked against measurements, and a d or f level can depend strongly on the functional from which G₀W₀ starts.", "host's_gap_eV": 1.29, "levels": {"(+2/+1)": {"r²SCAN's_level_as_percent_of_HSE06's_gap": 20, "G₀W₀'s_level_above_its_valence_band_eV": 0.31, "as_percent_of_its_gap": 24, "steps": [{"from_charge": 2, "to_charge": 1, "G₀W₀'s_level_with_the_atoms_held_eV": 0.63, "r²SCAN's_relaxation_energy_eV": 0.15, "change_in_a_larger_supercell_eV": -0.16}]}}}}, "HSE06": {"method": {"name": "HSE06 supercell at one k-point, with the atoms relaxed from where r²SCAN left them after a search in PBEsol, and from the structures that were supplied afterwards, and corrected for its size, with r²SCAN's changes of energy in a larger supercell of 128 atoms at four k-points", "program": "Our DFT code, after the semilocal runs in VASP 6.6.1, with our own scripts for the search, the relaxations and the size correction", "known_error": "As it's run here, against 9 measured levels of interstitials (all in Si or Ge), this method was 0.13 eV off on average, or 12% of the gap (28% at worst), where guessing mid-gap is 26% off. Any that it didn't find in the gap (2) count as at its edge. That missed our pass mark, since it lacked over a fifth of the levels. It gave no value for 1 more. The tests of the method as it's run here weren't blind: the calculation, and our rules for which values count, were refined after results on those cases had been seen, though nothing was fitted to them."}, "values": {"host_band_gap_eV": 1.14, "stable_charges": [2, 0], "further_charges_may_be_stable": true, "transition_levels": [{"charges": "+2/0", "above_valence_band_eV": 0.17, "below_conduction_band_eV": 0.98}]}}, "DD-RSH-CAM": {"method": {"name": "DD-RSH-CAM supercell at one k-point, with the atoms relaxed from where r²SCAN left them after a search in PBEsol, and from the structures that were supplied afterwards, and corrected for its size, with r²SCAN's changes of energy in a larger supercell of 128 atoms at four k-points", "program": "Our DFT code, after the semilocal runs in VASP 6.6.1, with our own scripts for the search, the relaxations and the size correction", "known_error": "As it's run here, against 9 measured levels of interstitials (all in Si or Ge), this method was 0.23 eV off on average, or 20% of the gap (54% at worst), and mostly too high, where guessing mid-gap is 26% off. Any that it didn't find in the gap (2) count as at its edge. That missed our pass mark, since it lacked over a fifth of the levels. It gave no value for 1 more. The tests of the method as it's run here weren't blind: the calculation, and our rules for which values count, were refined after results on those cases had been seen, though nothing was fitted to them."}, "values": {"host_band_gap_eV": 1.09, "stable_charges": [2, 0], "further_charges_may_be_stable": true, "transition_levels": [{"charges": "+2/0", "above_valence_band_eV": 0.19, "below_conduction_band_eV": 0.9}]}}}, "formation_energy_from_the_elements_in_mid_gap": {"about": "The guest comes from its element at 0 K, and any atom that it replaces returns to its own, so no compound limits their chemical potentials. The Fermi level is in the middle of HSE06's gap, and each method has its own lowest charge there. The elements have r²SCAN's structures and magnetic orders in each method, but for weak moments and moves worth under 0.05 eV, and any change that r²SCAN found in a larger supercell is added in each. Unless it's noted otherwise, the r²SCAN and rev-vdW-DF2 values are VASP's, shifted by our DFT code's difference from it on single points in r²SCAN. The HSE06 value comes from the same code and supercells as its levels, with no dispersion forces. The rev-vdW-DF2 value comes from single points in VASP on r²SCAN's structures and spins, at each charge within 0.5 eV of the lowest in r²SCAN. HSE06's and rev-vdW-DF2's formation energies haven't been checked against measurements.", "r²SCAN": {"program": "VASP, shifted towards our DFT code", "charge": 0, "energy_eV": 6.6}, "HSE06": {"program": "our DFT code", "charge": 0, "energy_eV": 6.49, "by_charge_with_fermi_level_at_valence_band_top_eV": {"+2": 6.16, "0": 6.49}}, "rev-vdW-DF2": {"program": "VASP, shifted towards our DFT code", "charge": 0, "energy_eV": 5.96}, "agreement": {"on_the_sign": "they agree", "spread_eV": 0.64, "spread_as_percent_of_the_mean_size": 10}}, "explaining_quantities": {"about": "These are for the first supercell, and the charges that came out stable, except those whose energy is only an estimate. Each functional relaxes from the last one's structure, and stops once it's predicted to gain under 8 meV more (16 in r²SCAN, after its first step), so distances may be a few hundredths of an Å off its own minimum, or still the last one's. One k-point can split bonds that should be equal, by as much as 6% for a soft centre in a narrow gap, and so a splitting of that size doesn't show a real distortion. A guest's move off its site may be false too. Orbitals are Kohn–Sham ones at the supercell's one k-point, which misses the band edges, and count from that functional's own valence-band top with no correction for the cell's charge, so they aren't transition levels. The nearest atoms needn't all be bonded.", "host_band_edges_on_r²SCAN's_structure_with_the_mean_potentials_aligned": {"r²SCAN": {"valence_band_top_eV": 0.0, "conduction_band_bottom_eV": 0.79}, "HSE06": {"valence_band_top_eV": -0.26, "conduction_band_bottom_eV": 0.88}}, "host_static_permittivity_in_r²SCAN_principal_values": [11.7, 11.7, 11.7], "r²SCAN": {"moments_and_shares": "within VASP's atomic spheres", "by_charge": {"+2": {"no_atom_moved_in_this_functional": true, "nearest_atoms_Å": {"Si": [2.57, 2.59, 2.86, 2.87, 3.07, 3.09, 3.18, 3.21]}, "largest_move_of_a_host_atom_Å": 1.18, "the_cell's_moment_μB": 0, "highest_filled_orbital": {"eV": -0.36, "percent_on_the_guest": 1}, "lowest_empty_orbital": {"eV": 0.69, "percent_on_the_guest": 1}}, "+1": {"nearest_atoms_Å": {"Si": [2.54, 2.62, 2.79, 2.89, 3.07, 3.11]}, "largest_move_of_a_host_atom_Å": 1.27, "the_cell's_moment_μB": 1, "moment_on_the_guest_μB": 0.02, "highest_filled_orbital": {"eV": 0.26, "percent_on_the_guest": 4}, "lowest_empty_orbital": {"eV": 0.75, "percent_on_the_guest": 4}}, "0": {"no_atom_moved_in_this_functional": true, "nearest_atoms_Å": {"Si": [2.52, 2.52, 2.52, 2.52, 2.79, 2.8, 2.8, 2.8, 2.8, 2.81]}, "largest_move_of_a_host_atom_Å": 0.16, "the_cell's_moment_μB": 0, "highest_filled_orbital": {"eV": -0.17, "percent_on_the_guest": 0}, "lowest_empty_orbital": {"eV": 1.19, "percent_on_the_guest": 2}}}}, "HSE06": {"moments_and_shares": "Hirshfeld's and Voronoi's, in our DFT code", "by_charge": {"+2": {"nearest_atoms_Å": {"Si": [2.57, 2.58, 2.86, 2.86, 3.07, 3.07, 3.19, 3.2]}, "largest_move_of_a_host_atom_Å": 1.17, "the_cell's_moment_μB": 0, "highest_filled_orbital": {"eV": -0.42, "percent_on_the_guest": 0}, "lowest_empty_orbital": {"eV": 1.11, "percent_on_the_guest": 2}}, "0": {"no_atom_moved_in_this_functional": true, "nearest_atoms_Å": {"Si": [2.52, 2.52, 2.52, 2.52, 2.79, 2.8, 2.8, 2.8, 2.8, 2.81]}, "largest_move_of_a_host_atom_Å": 0.16, "the_cell's_moment_μB": 0, "highest_filled_orbital": {"eV": -0.24, "percent_on_the_guest": 1}, "lowest_empty_orbital": {"eV": 1.57, "percent_on_the_guest": 1}}}}, "DD-RSH-CAM": {"moments_and_shares": "Hirshfeld's and Voronoi's, in our DFT code", "by_charge": {"+2": {"nearest_atoms_Å": {"Si": [2.57, 2.59, 2.86, 2.87, 3.06, 3.07, 3.19, 3.2]}, "largest_move_of_a_host_atom_Å": 1.18, "the_cell's_moment_μB": 0, "highest_filled_orbital": {"eV": -0.4, "percent_on_the_guest": 0}, "lowest_empty_orbital": {"eV": 1.08, "percent_on_the_guest": 2}}, "0": {"no_atom_moved_in_this_functional": true, "nearest_atoms_Å": {"Si": [2.52, 2.52, 2.52, 2.52, 2.79, 2.8, 2.8, 2.8, 2.8, 2.81]}, "largest_move_of_a_host_atom_Å": 0.16, "the_cell's_moment_μB": 0, "highest_filled_orbital": {"eV": -0.22, "percent_on_the_guest": 1}, "lowest_empty_orbital": {"eV": 1.5, "percent_on_the_guest": 1}}}}}, "structure": {"host": {"relaxed_in": "r²SCAN", "relaxed_by": "our DFT code", "origin_choice": 2, "cell": {"a": 5.444}, "sites": [["Si", "8a", 0.125, 0.125, 0.125]], "starting_structure": "a measured one from the Crystallography Open Database"}, "defect_in_r²SCAN": {"supercell_vectors_Å": [[8.167, -8.167, 0.0], [8.167, 0.0, 8.167], [0.0, -8.167, 8.167]], "the_16_nearest_atoms_from_the_guest_by_charge_Å": {"+2": [["Si", -0.5, -2.04, -1.47], ["Si", 2.04, 0.48, 1.51], ["Si", 0.07, 1.6, 2.38], ["Si", -1.63, -0.09, -2.36], ["Si", -1.33, 2.67, 0.73], ["Si", -2.7, 1.31, -0.71], ["Si", 2.82, 1.38, -0.55], ["Si", -1.41, -2.82, 0.57], ["Si", 1.3, 2.61, -1.91], ["Si", -2.64, -1.32, 1.93], ["Si", -0.03, 1.32, -3.4], ["Si", -1.34, 0.01, 3.42], ["Si", 1.58, -2.64, -2.08], ["Si", 2.62, -1.61, 2.09], ["Si", -0.02, 4.07, -0.63], ["Si", -4.1, 0.0, 0.65]], "+1": [["Si", 1.92, 0.37, 1.62], ["Si", -0.9, -2.12, -1.25], ["Si", -1.83, -0.1, -2.11], ["Si", -0.04, 1.44, 2.5], ["Si", 2.73, 1.35, -0.38], ["Si", -1.46, 2.59, 0.93], ["Si", -2.89, 1.28, -0.49], ["Si", 1.18, 2.56, -1.74], ["Si", -1.57, -2.81, 0.87], ["Si", -0.19, 1.26, -3.19], ["Si", 1.24, -2.74, -1.85], ["Si", 2.51, -1.69, 2.25], ["Si", -2.85, -1.38, 2.22], ["Si", -1.48, -0.06, 3.63], ["Si", -0.15, 3.99, -0.43], ["Si", 2.58, -1.37, -3.2]], "0": [["Si", 1.46, -1.45, 1.45], ["Si", -1.45, 1.46, 1.45], ["Si", -1.45, -1.45, -1.46], ["Si", 1.45, 1.45, -1.46], ["Si", 0.0, 0.0, 2.79], ["Si", -2.8, 0.0, -0.01], ["Si", 0.0, -2.8, -0.01], ["Si", 2.8, 0.01, -0.01], ["Si", 0.0, 2.8, -0.01], ["Si", 0.0, 0.0, -2.81], ["Si", -1.37, -1.37, 4.1], ["Si", 1.37, 1.37, 4.1], ["Si", -1.37, -4.1, 1.37], ["Si", 4.1, -1.37, -1.37], ["Si", -4.1, -1.37, 1.37], ["Si", 4.1, 1.37, 1.37]]}}}, "notes": {"on all the methods": ["Where this defect is positive, the Ar atom itself probably stays neutral, and the carriers lie mostly on the host's atoms, so those levels aren't Ar's own. It wasn't tested whether the same distortion would hold them without the Ar, and no barrier to it was calculated.", "Charges from +2 to −2 were calculated, in a supercell of 54 atoms whose images lie 11.5 Å apart. There, at one mean-value k-point, away from Γ, VASP relaxed 20 defect structures with PBEsol, and then, with r²SCAN, the best at each charge that the defect held. A relaxation stops, often at its first step in the second functional, once it is predicted to gain under 4 meV more in the first or 8 meV in the second (16 after its first step), and that gain is counted. One that runs out of steps may have up to 50 meV left. The size correction (after Kumagai and Oba) uses a static permittivity of 11.7. Of the structures in PBEsol, 12 began from random places, at a charge of 0. Where PBEsol left other forms near the best there, the lowest few were relaxed in r²SCAN too. That stage found no clearly lower state that is counted. After all that, two more structures were supplied, since other runs of ours suggested a lower state or a further stable charge. At +2 and +1 there were two that we had relaxed from a structure of a separate search of ours for the same defect, in which learned potentials proposed the starting structures and r²SCAN relaxed them in a wider supercell. Each was relaxed in r²SCAN in the first supercell and, if it was sound there, in the larger one, which decides. At +2 and +1 it gave the only state that the defect holds by itself in r²SCAN. No such find was supplied at other charges, whose changes in the larger supercell stay as they were.", "But for what was supplied, only its likeliest places and some random ones were calculated, so a lower one may have been missed.", "A guest that takes a host atom's site, and leaves that atom between the others, can count as this defect too, but the search often misses such forms. The values aren't compared with those of the two as separate defects, which may cost less.", "Only the nearest neighbours are listed, so longer bonds may be left out.", "Every value leaves out spin–orbit coupling, which in r²SCAN narrows the host's gap by 0.02 eV (2%).", "The host was relaxed with its symmetry kept. On a coarser k-mesh that both codes took, VASP's gap with the supercell's PAW files differs from our DFT code's in HSE06 by +0.010 eV (+0.9%), and in DD-RSH-CAM by +0.034 eV (+3.1%).", "DD-RSH-CAM's share of exact exchange comes from the electronic permittivity in r²SCAN, and wasn't made self-consistent. Fitted to the screening in the random-phase approximation on r²SCAN's bands, its inverse range is 1.23 Å⁻¹.", "The search can still miss a lower structure. In 91 settled defects of a random sample, twelve further random starting structures at each charge that they held lowered the least energy at some Fermi level by over 0.1 eV in 11, in r²SCAN's first supercell. The median of those falls was 0.4 eV (17% of the gap), and the largest 1.9 eV. Counting unstable charges too, 27 of 424 states fell by over 0.1 eV. This record's values include no such further random structures.", "To scale any error here, 0.1 eV is 8.8% of this crystal's gap in HSE06. The tests and other runs of ours that the methods' notes cite mostly used earlier builds of the programs."], "on r²SCAN": ["Aligned by the mean electrostatic potential, HSE06's valence-band top lies 0.26 eV below r²SCAN's, and its conduction-band bottom 0.09 eV above r²SCAN's, whose gap is 0.79 eV with the supercell's settings. Unless it is said below, a deep level stays put while those edges move, so its depth changes by that edge's shift.", "With r²SCAN, VASP also relaxed the states that are stable or nearly so in a larger supercell, of 128 atoms whose images lie 15.4 Å apart, and corrected them likewise. That changed their energies by +0.16 eV at +2, 0.00 eV at +1 and −0.11 eV at 0. In that cell they and the perfect crystal were last relaxed with four k-points in place of one, which by itself changed their energies by up to 0.02 eV. The results include those changes, while the structures and the relaxation that follows a capture are the first cell's. Any other charge takes the change of the nearest one that was repeated. Counting from the valence-band top, the first cell alone gave (+2/+1) at 0.38 eV; (+1/0) at 0.49 eV. A still larger cell might move (+2/+1), (+1/0) and the formation energy by up to as much again, either way.", "At a charge of 0, it has 10 Si at 2.52 to 2.81 Å. At a charge of +1, with one unpaired electron and 37% of the atoms' spin on one Si, it has 5 Si at 2.54 to 3.07 Å, and 2 Si atoms have moved 1.1 to 1.3 Å away from it. At a charge of +2, it has 6 Si at 2.57 to 3.09 Å, and 2 Si atoms have moved 1.2 Å away from it.", "At a charge of +1 the defect can capture an electron from the conduction-band bottom, which frees 0.77 eV. The atoms then move, by 13.1 amu^½ Å in mass-weighted distance, and give 0.37 eV to phonons, so the emission peaks at 0.39 eV. Any error in HSE06's gap passes into these energies. So this capture's relaxation may include a step from one well to another, which one pair of parabolas doesn't describe, and no phonon energy, Huang–Rhys factor, barrier or width is given. In our tests of an earlier version of this method in GaN, emission peaks were 0.15 to 0.9 eV too low, or 4 to 26% of its gap. This capture's relaxation rests on one k-point in the first supercell, and has no usable check on more. ", "That near the valence-band top, and at so high a charge, (+2/+1) may not lie in the gap at all, given the error of the correction for the cell's size.", "The level (+2/+1) lies inside r²SCAN's own valence band, and would leave the gap if it moved with that edge to HSE06's. The charge +1 is stable by only 0.08 eV, which is within this method's error, so it may not be stable at all.", "The chemical potentials rest on energies at 0 K in r²SCAN, by our DFT code, of the elements, the host and any competing phases, each relaxed within its symmetry and searched for lower magnetic states in small cells. Those phases were picked from lists of known and predicted crystals by earlier calculations and learned potentials' estimates, so one may have been missed. Unmeasured cells that seem to be only the host with a little of the guest weren't counted."], "on HSE06": ["Our DFT code then relaxed the perfect cell and three of the defect's structures in HSE06, on the same lattice. The perfect cell's atoms hardly moved. The valence-band top is the perfect cell's highest level, moved by HSE06's step from its k-point to the true top, and the gap of 1.1 eV is HSE06's by our DFT code.", "At each structure's end our DFT code searched for a lower electronic state, with the net spin free. The atoms were held in that search, so it can miss a state that is lower only once they have moved. For the states that count it found none more than 0.03 eV lower.", "Last, this hybrid relaxed the defect straight from each supplied structure. At +2 and +1 that gave the state that counts, whose gain on relaxing is from there.", "With r²SCAN, VASP also relaxed the states that are stable or nearly so in a larger supercell, of 128 atoms whose images lie 15.4 Å apart, and corrected them likewise. That changed their energies by +0.16 eV at +2, 0.00 eV at +1 and −0.11 eV at 0. In that cell they and the perfect crystal were last relaxed with four k-points in place of one, which by itself changed their energies by up to 0.02 eV. HSE06 wasn't run in that cell, and its energies at those charges are given the same changes. A still larger cell might move a level by up to as much again, either way. Any other charge takes the change of the nearest one that was repeated.", "As the Fermi level rises through the gap, the defect's charge goes from +2 to 0. (+2/0) lies 0.17 eV above the valence-band top and 0.98 eV below the conduction-band bottom. It takes more than one electron at once, but there the charge +1 lies 0.05 eV higher, so near that a negative U isn't shown. No negative state was found to be stable in the gap.", "Counting from the valence-band top, the study from r²SCAN's energies, in the same gap, has (+2/+1) at 0.23 eV; (+1/0) at 0.38 eV.", "At a charge of 0, it has 10 Si at 2.52 to 2.81 Å. At a charge of +2, it has 6 Si at 2.57 to 3.07 Å, and 2 Si atoms have moved 1.1 to 1.2 Å away from it.", "The defect's own relaxation in HSE06 gained 0.01 eV at +2, 0.01 eV at +1 and 0.00 eV at 0.", "The following capture's numbers are only for information, and aren't settled, since one of its two states isn't counted as stable. At a charge of +2 the defect can capture an electron from the conduction-band bottom, which frees 0.93 eV. The atoms then move, by 3.5 amu^½ Å in mass-weighted distance, and give 0.21 eV to phonons, so the emission peaks at 0.72 eV. By the forces that set off that motion, the phonons' mean energy is 23 meV, and so the Huang–Rhys factor is 9.0. That makes the band 0.16 eV wide at half its height in the cold, and 0.25 eV at 300 K. The two states' parabolas cross 0.62 eV up, which is the classical barrier to capture without light. Any error in HSE06's gap passes into these energies. This capture is at the level (+2/+1), 0.21 eV above the valence-band top and 0.93 eV below the conduction-band bottom. That isn't among the levels above, since the state at a charge of +1 misses being stable by 0.05 eV where it comes nearest. In that state, with one unpaired electron, it has 5 Si at 2.53 to 3.07 Å, and 2 Si atoms have moved 1.1 to 1.3 Å away from it.", "That near the valence-band top, and at so high a charge, (+2/0) may not lie in the gap at all, given the error of the correction for the cell's size."], "on DD-RSH-CAM": ["Our DFT code then relaxed the perfect cell and three of the defect's structures in DD-RSH-CAM, on the same lattice. The perfect cell's atoms hardly moved. The valence-band top is the perfect cell's highest level, moved by DD-RSH-CAM's step from its k-point to the true top, and the gap of 1.1 eV is DD-RSH-CAM's by our DFT code. DD-RSH-CAM's share of exact exchange falls from 100% at short range to 8% at long range, which is the inverse of the crystal's electronic permittivity, and is half way between at 0.4 Å.", "At each structure's end our DFT code searched for a lower electronic state, with the net spin free. The atoms were held in that search, so it can miss a state that is lower only once they have moved. For the states that count it found none more than 0.03 eV lower.", "Last, this hybrid relaxed the defect straight from each supplied structure. At +2 and +1 that gave the state that counts, whose gain on relaxing is from there.", "With r²SCAN, VASP also relaxed the states that are stable or nearly so in a larger supercell, of 128 atoms whose images lie 15.4 Å apart, and corrected them likewise. That changed their energies by +0.16 eV at +2, 0.00 eV at +1 and −0.11 eV at 0. In that cell they and the perfect crystal were last relaxed with four k-points in place of one, which by itself changed their energies by up to 0.02 eV. DD-RSH-CAM wasn't run in that cell, and its energies at those charges are given the same changes. A still larger cell might move a level by up to as much again, either way. Any other charge takes the change of the nearest one that was repeated.", "As the Fermi level rises through the gap, the defect's charge goes from +2 to 0. (+2/0) lies 0.19 eV above the valence-band top and 0.90 eV below the conduction-band bottom. It takes more than one electron at once, but there the charge +1 lies 0.01 eV higher, so near that a negative U isn't shown. No negative state was found to be stable in the gap.", "Counting from the valence-band top, the study from r²SCAN's energies, in HSE06's gap of 1.1 eV, has (+2/+1) at 0.23 eV; (+1/0) at 0.38 eV. That puts (+2/+1) 0.91 eV and (+1/0) 0.77 eV below HSE06's conduction-band bottom.", "At a charge of 0, it has 10 Si at 2.52 to 2.81 Å. At a charge of +2, it has 6 Si at 2.57 to 3.07 Å, and 2 Si atoms have moved 1.2 Å away from it.", "The defect's own relaxation in DD-RSH-CAM gained 0.01 eV at +2, 0.01 eV at +1 and 0.00 eV at 0.", "The following capture's numbers are only for information, and aren't settled, since one of its two states isn't counted as stable. At a charge of +2 the defect can capture an electron from the conduction-band bottom, which frees 0.89 eV. The atoms then move, by 3.5 amu^½ Å in mass-weighted distance, and give 0.18 eV to phonons, so the emission peaks at 0.72 eV. By the forces that set off that motion, the phonons' mean energy is 24 meV, and so the Huang–Rhys factor is 7.3. That makes the band 0.15 eV wide at half its height in the cold, and 0.23 eV at 300 K. The two states' parabolas cross 0.74 eV up, which is the classical barrier to capture without light. Any error in DD-RSH-CAM's gap passes into these energies. This capture is at the level (+2/+1), 0.19 eV above the valence-band top and 0.89 eV below the conduction-band bottom. That isn't among the levels above, since the state at a charge of +1 misses being stable by 0.01 eV where it comes nearest. In that state, with one unpaired electron, it has 5 Si at 2.54 to 3.07 Å, and 2 Si atoms have moved 1.1 to 1.3 Å away from it.", "That near the valence-band top, and at so high a charge, (+2/0) may not lie in the gap at all, given the error of the correction for the cell's size."]}, "run_times": ["HSE06 single point, with a search for lower states, in our DFT code, 2 runs (54 to 55 atoms): 11 to 12 s each on one H100.", "HSE06 relaxation, with a search for lower states, in our DFT code, 3 runs (54 to 55 atoms): 10 to 13 s each on one H100.", "HSE06 band edges of the host in our DFT code (2 atoms): 4 s on 16 vCPUs (AMD EPYC).", "HSE06 relaxation, with a search for lower states, in our DFT code (55 atoms): 64 s on 8 vCPUs (AMD EPYC).", "DD-RSH-CAM single point, with a search for lower states, in our DFT code, 2 runs (54 to 55 atoms): 14 to 18 s each on one H100.", "DD-RSH-CAM relaxation, with a search for lower states, in our DFT code, 3 runs (54 to 55 atoms): 13 to 16 s each on one H100.", "DD-RSH-CAM band edges of the host in our DFT code (2 atoms): 4 s on 16 vCPUs (AMD EPYC).", "DD-RSH-CAM relaxation, with a search for lower states, in our DFT code (55 atoms): 76 s on 8 vCPUs (AMD EPYC).", "HSE06 single point of a reference in our DFT code (1 atoms): 5 s on 8 vCPUs (AMD EPYC).", "r²SCAN single point, with a search for lower states, in our DFT code, 4 runs (54 to 55 atoms): 19 to 33 s each on 8 vCPUs (AMD EPYC, Intel Xeon).", "r²SCAN single point of a reference in our DFT code (1 atoms): 3 s on 8 vCPUs (AMD EPYC).", "G₀W₀ of the host in our DFT code (2 atoms): 4 s on 32 vCPUs (AMD EPYC).", "G₀W₀ of a doped supercell in our DFT code (55 atoms): 55 s on 16 vCPUs (AMD EPYC 9755)."]}